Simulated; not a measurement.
{"material": "amorphous Co₆₂B₂₉C₉", "nominal_atomic_percent": {"B": 29.0, "C": 9.0, "Co": 62.0}, "how_its_cells_were_made": "The learned potential PET-OMat-S 1.0 cooled 4 melts of about 100 atoms (starting temperature 2300 to 2400 K) at 64 to 66 K/ps, with its pressure corrected to DFT's, to 45% of their starting temperature, and then to 300 K in a few ps. VASP, in r²SCAN at one k-point, with collinear spin from a ferromagnetic start, then relaxed each glass's atoms and volume at 0 K. So fast a quench leaves more disorder than a real glass has, and the composition may really crystallise or unmix.", "cell": "Number 2 of 4. One cell's values scatter about the glass's.", "atoms_in_the_cell": {"B": 29, "C": 9, "Co": 63}, "structure": {"method": "A learned potential's quench, relaxed in r²SCAN by VASP.", "cubic_cell_side_angstrom": 9.572, "positions_angstrom": {"B": [[2.19, 6.82, 2.55], [5.27, 7.46, 1.49], [0.86, 6.31, 6.31], [7.93, 1.68, 8.01], [7.04, 7.55, 1.79], [8.91, 3.36, 1.56], [0.16, 5.33, 3.74], [6.89, 0.48, 0.07], [6.89, 2.15, 4.91], [5.4, 1.96, 1.18], [1.09, 8.42, 8.54], [1.43, 0.19, 6.41], [0.38, 6.64, 2.54], [2.21, 3.33, 1.93], [5.93, 6.56, 8.11], [3.05, 8.41, 8.81], [5.98, 4.65, 2.58], [0.19, 9.56, 0.46], [0.96, 5.23, 9.34], [9.33, 4.94, 6.77], [5.28, 4.2, 6.17], [4.85, 8.11, 3.15], [1.95, 2.53, 7.98], [4.64, 5.1, 3.74], [7.14, 1.47, 1.76], [7.68, 6.67, 8.74], [6.22, 0.51, 4.38], [2.21, 0.36, 2.74], [2.37, 8.45, 3.69]], "C": [[6.69, 4.09, 9.09], [3.33, 1.91, 5.29], [8.91, 9.22, 3.42], [4.86, 1.43, 7.73], [8.2, 9.13, 6.85], [3.34, 5.44, 8.09], [7.08, 7.19, 4.9], [3.91, 7.09, 6.04], [0.39, 2.17, 4.56]], "Co": [[0.86, 0.27, 4.41], [8.11, 5.08, 2.56], [8.31, 1.45, 3.59], [6.32, 5.76, 0.72], [3.78, 2.89, 6.93], [5.68, 6.14, 5.94], [0.93, 5.06, 1.66], [8.62, 3.47, 5.28], [2.13, 0.2, 0.32], [2.93, 8.73, 5.64], [1.15, 4.58, 5.32], [8.73, 1.28, 6.16], [9.24, 3.16, 7.67], [6.09, 2.28, 8.92], [4.7, 8.25, 7.37], [5.7, 9.49, 1.91], [8.53, 4.62, 0.01], [3.55, 2.52, 9.33], [8.56, 8.77, 8.68], [4.34, 3.31, 4.57], [8.33, 7.46, 3.28], [6.57, 0.31, 7.53], [0.81, 8.57, 2.28], [0.75, 1.51, 1.86], [6.39, 8.08, 9.48], [6.09, 6.53, 3.32], [3.64, 6.89, 4.17], [1.61, 2.08, 6.04], [8.5, 1.79, 0.28], [4.02, 0.32, 3.77], [9.57, 6.45, 8.15], [4.01, 5.96, 1.95], [2.32, 2.23, 3.71], [4.66, 0.23, 9.31], [8.77, 6.89, 0.89], [0.61, 0.97, 8.15], [1.77, 7.08, 0.42], [6.68, 2.8, 6.71], [5.87, 2.03, 3.2], [3.03, 0.64, 7.61], [0.28, 8.3, 6.57], [4.27, 3.59, 2.12], [7.81, 8.99, 4.99], [3.41, 8.37, 1.82], [8.51, 5.97, 5.23], [7.43, 5.04, 7.43], [3.49, 5.19, 6.07], [4.94, 1.1, 5.83], [1.7, 4.55, 7.64], [6.55, 4.24, 4.53], [5.1, 4.68, 8.13], [6.82, 3.43, 1.3], [2.47, 7.01, 7.46], [3.62, 1.36, 1.75], [0.34, 3.43, 3.23], [1.06, 3.09, 0.11], [2.55, 4.78, 3.51], [7.28, 7.54, 6.93], [4.22, 6.78, 9.28], [1.15, 7.0, 4.41], [8.13, 9.31, 1.63], [5.49, 8.37, 5.02], [2.95, 4.71, 0.25]]}}, "density": {"method": "The volume that VASP's r²SCAN gave after the learned potential's quench.", "known_error": "Against 31 measured amorphous metals it was 3% high on average, and its root-mean-square error in a change was 9%.", "g_per_cm3": 7.83}}